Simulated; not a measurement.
{"material": "amorphous SiO₂/largely crystalline HfO₂ with an oxide layer of 50% Lu and 50% Yb", "family": "dipole layers between amorphous silica and largely crystalline hafnia", "design": {"dopant": "Lu", "codopant": "Yb", "share": 50}, "added_cations_1e14_per_cm2": {"Lu": 3.63, "Yb": 3.63}, "method": "Learned potentials made this structure. NEP89 quenched the two films, and PET-MAD relaxed them, and then, with every mass set to 25 u, melted the middle of the stack at 5000 K, held it at 3200 K for 4.5 ps, cooled it to 1400 K in 9 ps and then to 100 K, and relaxed it. r²SCAN in VASP at 420 eV (PAW, Γ point, dipole correction) then relaxed it for up to 12 steps, towards 0.12 eV/Å. Atoms tagged 0 stayed where the potentials put them, and those tagged 2 moved as one body. A threshold shift is the vacuum step of a blank, which is the same stack with a layer of HfO₂, less this stack's. The learned potential is poor for open 4f shells, so it melted Lu in place of Yb, and only the DFT relaxation tells the two apart. There Yb is trivalent, with its 4f electrons held in the core, so their levels are left out of the gap. Our DFT code has no PAW file of Eu, Gd or Yb with 4f in the core, so VASP calculated these cells. The undoped ones are our DFT code's.", "check_against_measurements": "This method missed its check: for six elements, differences between mean shifts were 0.32 V off, where 0.25 was allowed and predicting no change gives 0.44. That supports a large change's direction, and not its size. The other quantities are unchecked. No measured shift was compared for Lu. No measured shift was compared for Yb.", "limits": "There is no silicon channel, gate metal or fixed charge, and the layer was put at the interface by hand. The potentials have no explicit long-range electrostatics. PET-MAD's energies favour large dipoles more than r²SCAN's do, so it probably exaggerates differences between layers. The slab's free faces can set its gap. The melt's height is fixed by an assumed volume for each oxide, which the added thickness mostly repeats.", "note": "This is one small glass. Its step scatters from glass to glass by 0.6 to 1.2 V, depending on the layer, so only the mean of many is a prediction. A state's shares are of its weight inside VASP's PAW spheres, and another division would give other shares.", "zero_of_the_shifts": "The blank only adds HfO₂ to HfO₂, which should shift nothing, yet its vacuum step lies 0.26 ± 0.05 V from that of the stack with no layer, for an unknown cause. So the zero of these shifts is unsure by about that much, and those from the blank were mostly more negative than the measured ones.", "threshold_shift_of_all_cells_V": {"mean": -0.288, "standard_error": 0.083, "cells": 128, "mean_from_the_stack_with_no_layer": -0.023}, "r2SCAN": {"vacuum_step_hafnia_less_silica_eV": -1.192, "slab_gap_eV": 4.081, "highest_filled_state_shares": {"O": 0.9, "Si": 0.0, "Hf": 0.08, "Yb": 0.02, "Lu": 0.0}, "lowest_empty_state_shares": {"O": 0.23, "Si": 0.01, "Hf": 0.22, "Yb": 0.24, "Lu": 0.31}, "threshold_shift_V": -0.327, "largest_force_left_eV_per_angstrom": 0.694, "dopants": {"Lu": {"effective_coordination_number": 4.92, "oxygen_bond_angstrom": 2.175, "share_of_its_oxygens_on_Si": 0.42, "share_of_its_oxygens_on_Hf": 0.53}, "Yb": {"effective_coordination_number": 5.6, "oxygen_bond_angstrom": 2.212, "share_of_its_oxygens_on_Si": 0.52, "share_of_its_oxygens_on_Hf": 0.57}}, "Si_O_Si_bridges": 40, "oxygens_on_one_Si": 16, "O_O_bonds": 0}, "structure_from_the_learned_potentials": {"cell_angstrom": [10.5, 10.5, 29.0], "elements": "O Si O Si O O O Si O O Si Si O O Si Si O Si O Si O O O O O O Si O O Si Si O Si O O O O O O O O O Si O Si Si Si Si O O O O O O O O Si Si O O O O Si Si O O Si O O O O Si O O Hf O Hf O O O O O O O Hf Hf O Hf O O O O O O O O O O O Hf O Hf O O O Hf Hf O Hf O Hf O O O O Hf O O O O O Hf Hf Hf O Hf O Hf O O O O O Hf Hf O Hf Hf Hf O Hf O Hf O O Yb Lu Yb O O O O O O O O O Yb O Lu O Lu Lu Yb", "tags": "10011010111001110001011000111001110010000001100101111000100010110011111012112111111111122212211122222221211122212221212122211111222121122221112211111111111111111111", "positions_angstrom": [[4.485, 0.654, 11.469], [8.084, 5.656, 6.531], [2.458, 1.23, 7.728], [1.126, 0.902, 12.126], [4.043, 6.061, 9.852], [4.621, 7.228, 5.436], [2.507, 2.986, 9.77], [8.967, 0.831, 7.116], [3.816, 6.811, 12.376], [2.246, 10.26, 12.726], [2.764, 3.306, 11.316], [7.81, 8.662, 6.733], [7.625, 8.585, 8.366], [8.465, 7.445, 10.439], [3.024, 6.221, 11.098], [6.505, 9.12, 9.468], [8.011, 5.58, 8.16], [2.859, 3.557, 5.698], [8.404, 7.239, 6.204], [10.365, 1.312, 16.549], [5.014, 1.647, 7.174], [7.979, 8.815, 12.679], [9.327, 6.259, 13.155], [6.356, 9.006, 6.101], [0.539, 3.223, 7.896], [4.599, 8.04, 7.9], [5.437, 1.943, 11.201], [8.778, 5.057, 10.697], [6.77, 2.79, 14.915], [5.016, 5.669, 5.85], [3.93, 6.607, 8.326], [5.79, 8.109, 10.475], [1.231, 7.399, 9.14], [2.369, 4.832, 11.589], [9.648, 1.973, 6.167], [4.716, 5.544, 7.428], [1.086, 0.758, 10.472], [10.43, 6.488, 8.884], [6.643, 5.344, 5.766], [5.637, 10.237, 8.69], [2.336, 6.854, 8.084], [2.965, 3.714, 7.31], [6.07, 1.26, 8.321], [6.562, 2.126, 12.312], [7.959, 8.994, 14.362], [10.417, 3.417, 6.377], [4.815, 8.59, 6.37], [8.522, 8.912, 11.139], [9.85, 0.458, 8.41], [9.965, 9.505, 10.881], [7.504, 9.98, 10.462], [1.945, 2.327, 12.283], [1.815, 7.202, 10.659], [3.967, 4.629, 5.104], [7.546, 1.38, 7.674], [0.984, 8.976, 8.976], [3.868, 0.18, 12.91], [3.644, 0.997, 6.586], [3.87, 9.921, 6.155], [9.304, 4.615, 6.147], [4.397, 3.215, 11.598], [1.226, 3.705, 5.395], [8.902, 6.143, 9.489], [8.454, 5.166, 12.346], [8.76, 9.914, 6.328], [3.258, 1.998, 5.339], [0.189, 10.228, 9.603], [4.584, 9.288, 13.321], [5.899, 2.133, 9.673], [6.789, 5.508, 12.625], [10.242, 0.928, 12.888], [2.073, 2.758, 8.262], [2.93, 7.255, 17.834], [3.264, 9.122, 22.075], [6.328, 6.6, 16.224], [8.518, 7.455, 20.089], [1.512, 8.007, 22.36], [1.536, 7.812, 20.178], [1.937, 3.987, 16.699], [0.088, 9.84, 19.424], [10.32, 2.247, 18.002], [7.211, 4.924, 18.85], [5.28, 2.637, 20.195], [1.752, 5.312, 19.65], [5.266, 3.813, 18.495], [3.294, 6.754, 19.714], [6.92, 2.621, 17.893], [10.262, 0.094, 23.463], [8.511, 4.192, 23.889], [5.01, 4.191, 23.896], [4.716, 1.805, 16.654], [8.514, 1.386, 23.838], [1.514, 9.446, 23.887], [3.94, 1.311, 14.055], [7.209, 0.108, 17.744], [10.015, 4.775, 18.644], [10.261, 9.122, 22.074], [8.511, 9.444, 23.889], [5.012, 6.635, 23.839], [3.263, 5.342, 23.465], [10.259, 1.345, 21.878], [3.264, 0.091, 23.466], [1.509, 6.636, 23.832], [8.334, 10.4, 20.061], [1.508, 1.387, 23.835], [10.056, 1.144, 19.879], [10.434, 6.55, 19.659], [10.267, 7.508, 17.951], [6.762, 0.092, 23.465], [3.264, 3.872, 22.074], [8.51, 2.756, 22.363], [1.27, 1.55, 15.78], [6.758, 3.873, 22.076], [3.264, 1.345, 21.883], [5.012, 9.443, 23.892], [1.391, 3.658, 18.598], [6.757, 6.596, 21.883], [2.576, 0.219, 18.441], [6.76, 9.124, 22.073], [1.396, 2.3, 20.196], [10.262, 6.594, 21.879], [8.511, 8.007, 22.363], [6.76, 5.341, 23.467], [3.119, 2.401, 15.603], [4.996, 7.828, 20.246], [6.612, 1.3, 16.234], [5.104, 0.137, 19.753], [3.513, 1.265, 19.728], [1.515, 4.194, 23.889], [3.263, 6.595, 21.881], [5.015, 1.386, 23.841], [5.162, 5.088, 16.874], [8.513, 6.633, 23.833], [8.483, 3.989, 17.645], [6.594, 6.674, 19.729], [10.263, 3.87, 22.074], [5.012, 8.005, 22.364], [1.514, 2.756, 22.362], [10.263, 5.342, 23.462], [6.774, 7.575, 17.865], [6.82, 1.102, 19.655], [4.838, 5.403, 19.619], [5.011, 2.755, 22.366], [6.76, 1.347, 21.881], [9.293, 8.536, 15.089], [3.08, 5.741, 16.174], [3.004, 7.94, 13.942], [5.903, 7.563, 12.496], [3.364, 3.047, 18.611], [1.562, 6.831, 15.021], [4.487, 7.039, 15.161], [6.856, 7.818, 14.65], [8.494, 2.48, 20.188], [7.415, 10.49, 14.708], [9.019, 2.012, 15.891], [8.175, 5.44, 16.241], [8.757, 3.74, 12.974], [8.465, 1.862, 13.632], [10.212, 10.271, 16.978], [5.62, 3.772, 13.516], [3.788, 4.023, 14.676], [9.923, 6.587, 15.088], [8.718, 9.134, 18.333], [1.429, 9.061, 18.05]]}, "structure_after_r2SCAN": {"cell_angstrom": [10.5, 10.5, 29.0], "elements": "O Si O Si O O O Si O O Si Si O O Si Si O Si O Si O O O O O O Si O O Si Si O Si O O O O O O O O O Si O Si Si Si Si O O O O O O O O Si Si O O O O Si Si O O Si O O O O Si O O Hf O Hf O O O O O O O Hf Hf O Hf O O O O O O O O O O O Hf O Hf O O O Hf Hf O Hf O Hf O O O O Hf O O O O O Hf Hf Hf O Hf O Hf O O O O O Hf Hf O Hf Hf Hf O Hf O Hf O O Yb Lu Yb O O O O O O O O O Yb O Lu O Lu Lu Yb", "tags": "10011010111001110001011000111001110010000001100101111000100010110011111012112111111111122212211122222221211122212221212122211111222121122221112211111111111111111111", "positions_angstrom": [[4.664, 0.752, 11.44], [8.084, 5.656, 6.531], [2.458, 1.23, 7.728], [1.32, 0.896, 12.086], [4.038, 6.02, 9.826], [4.621, 7.228, 5.436], [2.556, 3.02, 9.757], [8.967, 0.831, 7.116], [3.836, 6.93, 12.233], [2.472, 10.285, 12.681], [2.874, 3.352, 11.291], [7.81, 8.662, 6.733], [7.625, 8.585, 8.366], [8.514, 7.466, 10.368], [3.016, 6.239, 11.057], [6.505, 9.116, 9.477], [8.011, 5.58, 8.16], [2.859, 3.557, 5.698], [8.404, 7.239, 6.204], [10.662, 1.261, 16.186], [5.014, 1.647, 7.174], [8.13, 8.72, 12.61], [9.603, 6.351, 13.093], [6.356, 9.006, 6.101], [0.539, 3.223, 7.896], [4.599, 8.04, 7.9], [5.562, 2.07, 11.144], [8.802, 5.085, 10.697], [7.02, 2.78, 14.77], [5.016, 5.669, 5.85], [3.93, 6.607, 8.326], [5.829, 8.087, 10.483], [1.222, 7.402, 9.121], [2.406, 4.85, 11.61], [9.648, 1.973, 6.167], [4.716, 5.544, 7.428], [1.208, 0.745, 10.436], [10.43, 6.488, 8.884], [6.643, 5.344, 5.766], [5.637, 10.237, 8.69], [2.336, 6.854, 8.084], [2.965, 3.714, 7.31], [6.07, 1.26, 8.321], [6.74, 2.289, 12.192], [8.109, 8.987, 14.234], [10.417, 3.417, 6.377], [4.815, 8.59, 6.37], [8.574, 8.917, 11.067], [9.85, 0.458, 8.41], [9.989, 9.581, 10.858], [7.518, 9.988, 10.453], [2.144, 2.306, 12.255], [1.786, 7.191, 10.637], [3.967, 4.629, 5.104], [7.546, 1.38, 7.674], [0.984, 8.976, 8.976], [4.095, 0.229, 12.872], [3.644, 0.997, 6.586], [3.87, 9.921, 6.155], [9.304, 4.615, 6.147], [4.517, 3.322, 11.556], [1.226, 3.705, 5.395], [8.914, 6.141, 9.471], [8.687, 5.23, 12.372], [8.76, 9.914, 6.328], [3.258, 1.998, 5.339], [0.237, 10.259, 9.584], [4.796, 9.327, 13.25], [5.951, 2.219, 9.604], [7.032, 5.53, 12.797], [10.447, 0.899, 12.864], [2.073, 2.758, 8.262], [3.286, 7.153, 17.428], [3.588, 8.907, 21.584], [6.708, 6.414, 15.846], [8.836, 7.251, 19.627], [1.836, 7.793, 21.87], [1.866, 7.65, 19.701], [2.041, 4.023, 16.351], [0.422, 9.596, 18.998], [10.625, 2.142, 17.653], [7.473, 4.699, 18.355], [5.517, 2.468, 19.687], [2.021, 5.187, 19.269], [5.607, 3.6, 17.99], [3.628, 6.561, 19.276], [7.318, 2.393, 17.555], [10.586, -0.12, 22.973], [8.835, 3.978, 23.399], [5.334, 3.977, 23.406], [5.071, 1.83, 16.568], [8.838, 1.172, 23.348], [1.838, 9.232, 23.396], [4.237, 1.282, 14.076], [7.422, -0.133, 17.305], [10.257, 4.655, 18.251], [10.585, 8.908, 21.583], [8.835, 9.23, 23.399], [5.336, 6.42, 23.349], [3.587, 5.127, 22.975], [10.583, 1.13, 21.388], [3.588, -0.123, 22.975], [1.833, 6.421, 23.342], [8.658, 10.206, 19.518], [1.832, 1.173, 23.345], [10.372, 0.899, 19.416], [10.73, 6.42, 19.204], [10.576, 7.32, 17.427], [7.086, -0.122, 22.975], [3.588, 3.658, 21.584], [8.834, 2.542, 21.873], [1.589, 1.468, 15.466], [7.082, 3.658, 21.585], [3.588, 1.131, 21.393], [5.336, 9.228, 23.402], [1.618, 3.566, 18.249], [7.081, 6.381, 21.393], [2.891, 0.11, 17.86], [7.084, 8.909, 21.583], [1.747, 2.112, 19.741], [10.586, 6.38, 21.388], [8.835, 7.793, 21.872], [7.084, 5.126, 22.977], [3.34, 2.394, 15.606], [5.331, 7.603, 19.784], [6.851, 1.17, 15.935], [5.372, -0.011, 19.312], [3.801, 1.135, 19.204], [1.839, 3.979, 23.398], [3.587, 6.381, 21.391], [5.339, 1.171, 23.351], [5.452, 4.973, 16.433], [8.837, 6.419, 23.343], [8.828, 3.764, 17.186], [6.911, 6.431, 19.274], [10.587, 3.656, 21.584], [5.336, 7.79, 21.874], [1.838, 2.542, 21.871], [10.587, 5.127, 22.972], [7.13, 7.376, 17.473], [7.118, 0.893, 19.218], [5.116, 5.196, 19.11], [5.335, 2.54, 21.875], [7.084, 1.132, 21.391], [9.296, 8.45, 15.168], [3.359, 5.688, 15.798], [3.144, 8.072, 13.775], [5.95, 7.515, 12.537], [3.564, 2.941, 18.02], [1.833, 6.954, 14.904], [4.747, 6.863, 14.645], [6.904, 7.956, 14.559], [8.826, 2.257, 19.758], [7.679, 10.539, 14.405], [9.344, 2.077, 15.599], [8.514, 5.324, 15.888], [9.107, 3.802, 12.918], [8.672, 1.921, 13.415], [10.453, 10.238, 16.62], [5.813, 3.813, 13.49], [3.922, 3.907, 14.487], [10.246, 6.608, 15.049], [9.012, 8.954, 17.79], [1.75, 8.877, 17.625]]}, "run_times": ["melt and quench of 2 cells with the learned potential PET-MAD, 64 runs (164 atoms): 2,031 to 5,452 s each on 4 vCPUs (AMD EPYC, Intel Xeon).", "r²SCAN relaxation in VASP, 128 runs (164 atoms): 2,058 to 8,592 s each on 16 vCPUs (AMD EPYC, Intel Xeon).", "HSE06 single point in VASP, 4 runs (164 atoms): 1,301 to 2,022 s each on 16 vCPUs (AMD EPYC, Intel Xeon)."]}